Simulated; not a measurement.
{"formula": "C8HF7N2", "space_group": "P3_2", "property": "refractive index and optical absorption", "method": {"name": "r²SCAN+rVV10 by independent particles, moved to HSE06's gap, without excitons, local fields, phonons or spin–orbit coupling", "program": "dft", "known_error": "In our tests on three crystals of molecules or rare-gas atoms the refractive index was 6 to 9% too high, partly because their relaxed cells are denser than the measured ones."}, "notes": ["Local fields, which are strong in a molecule or a molecular ion, would lower the index most along its bonds, and can halve the birefringence.", "The onsets rest on HSE06's gap, which is too narrow in such crystals, and leave out excitons, which lower a real edge and so take back much of that error, or reverse it. In our two tests, that gap lay 0.3 and 0.4 eV above the measured edge of absorption.", "The remaining notes are on the crystal's structure and ground state.", "In a crystal of molecules, the gap in r²SCAN+rVV10 was typically 35 to 45% narrower than by G₀W₀ in our tests."], "values": {"refractive_index_at_long_wavelengths": 1.69, "electronic_permittivity": 2.84, "refractive_index_at_589_nm": 1.73, "refractive_index_at_589_nm_by_polarisation": {"across c": 1.79, "along c": 1.6}, "birefringence_at_long_wavelengths": 0.168, "birefringence_at_589_nm": 0.191, "abbe_number": 19, "onset_of_direct_absorption_at_1_per_μm_eV": 4.23, "onset_above_band_gap_eV": 0.0, "onset_of_direct_absorption_at_10_per_μm_eV": 4.23, "direct_absorption_at_589_nm_per_μm": 0, "efficiency_of_an_ideal_solar_cell_0.5_μm_thick_by_direct_absorption_percent": 0.0}, "structure": {"cell": {"a": 12.856, "c": 4.321}, "sites": [["C", "3a", 0.0111, 0.3196, 0], ["C", "3a", 0.0898, 0.2952, 0.1743], ["C", "3a", 0.2064, 0.3827, 0.3219], ["C", "3a", 0.2826, 0.0775, 0.2271], ["C", "3a", 0.3596, 0.1693, 0.0287], ["C", "3a", 0.4165, -0.0046, 0.2467], ["C", "3a", 0.4647, 0.1732, 0.9452], ["C", "3a", 0.4934, 0.0874, 0.0555], ["H", "3a", 0.1275, 0.0951, 0.3091], ["N", "3a", 0.052, 0.1785, 0.178], ["N", "3a", 0.1735, 0.0492, 0.343], ["F", "3a", 0.0867, 0.5302, 0.005], ["F", "3a", 0.0791, 0.7539, 0.8362], ["F", "3a", 0.1538, 0.7087, 0.4435], ["F", "3a", 0.1958, 0.4634, 0.4964], ["F", "3a", 0.331, 0.2482, 0.9175], ["F", "3a", 0.4999, 0.4042, 0.295], ["F", "3a", 0.5406, 0.2571, 0.7511]], "relaxed_in": "r²SCAN+rVV10", "starting_structure": "a measured one from the Crystallography Open Database"}, "ground_state": {"method": "r²SCAN+rVV10", "program": "dft", "energy_above_hull_meV_per_atom": 268, "magnetic_order": "none"}, "notes_on_the_results": {"notes": ["Every transition is moved up by 0.82 eV, which makes the least direct gap 4.23 eV, as in HSE06. That is also its band gap.", "The transition across r²SCAN+rVV10's least direct gap, at K, is weak: its Kane energy 2|p|²/m is 0.52 eV, as a mean over polarisations (0.67 across c and 0.22 along c). Several states lie at each end, and the Kane energy is summed over those at one end. The first transition at that point whose mean Kane energy is 1 eV or more lies 1.13 eV higher. But absorption is strong just above that gap, so the transition across the least direct gap doesn't describe the edge.", "Up to 11 eV, the mean ε₂, smoothed by 0.1 eV, has 8 peaks, of which the lowest in energy and the most prominent are 2.6 at 4.5 eV, 5.6 at 5.3 eV, 4.3 at 5.9 eV and 3.1 at 8.4 eV.", "The remaining notes are on the crystal's structure and ground state.", "Its volume ends 8% smaller and its cell's c ends 13% shorter than in the measured structure from which it began. The calculation leaves out thermal and zero-point expansion."]}, "run_times": {"this_property": ["HSE06 single point with band energies (54 atoms, 20 k-points, bands at 3 k-points): 52 s on 16 vCPUs (AMD EPYC).", "r²SCAN+rVV10 single point with independent-particle optics (54 atoms, 36 k-points, 280 bands, k·p interpolation between the k-points): 61 s on 16 vCPUs (Intel Xeon).", "r²SCAN+rVV10 single point with independent-particle optics (54 atoms, 36 k-points, 1 k-point for the optics, 79 empty bands): 60 s on 16 vCPUs (Intel Xeon).", "Together these used 46 vCPU-minutes."]}}